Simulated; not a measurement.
{"formula": "Ba(AsF6)F", "space_group": "P-1", "property": "point defect", "of": {"defect": "K on Ba's site"}, "method": {"name": "r²SCAN supercell at one k-point, searched from several starting structures in PBEsol, corrected for its size, and set against HSE06's band edges", "program": "VASP 6.6.1, with our DFT code for the band edges and the permittivity, and pydefect 0.10.1 for the correction", "known_error": "Twenty-four acceptors' levels were 0.26 eV from measured ones on average, and mostly too deep; formation energies were 0.5 eV off for Schottky and Frenkel pairs, nearly all in halides, and a like calculation of neutral oxygen vacancies was 0.8 eV off."}, "notes": ["Charges from +1 to −1 were calculated, in a supercell of 90 atoms whose images lie 10.9 Å apart. There, at one mean-value k-point, away from Γ, VASP relaxed nine defect structures with PBEsol, and then, with r²SCAN, the best at each charge that the defect held. A relaxation stops, often at its first step in the second functional, once it is predicted to gain under 4 meV more in the first or 8 meV in the second, and that gain is counted. One that runs out of steps may have up to 50 meV left. The size correction (after Kumagai and Oba) uses a static permittivity of 6.8 to 8.1 by axis.", "The remaining notes are on the crystal's structure and ground state.", "The gap of a halide in r²SCAN is typically 25 to 35% too narrow, by our tests."], "caution": "Some of these results are doubtful; see the notes after them.", "values": {"host_band_gap_eV": 6.39, "stable_charges": [1, 0, -1], "transition_levels": [{"charges": "+1/0", "above_valence_band_eV": 0.54, "below_conduction_band_eV": 5.85}, {"charges": "0/-1", "above_valence_band_eV": 1.55, "below_conduction_band_eV": 4.83}], "formation_energy_with_fermi_level_at_valence_band_top_eV": {"+1": 1.13, "0": 1.67, "-1": 3.22}, "formation_energy_with_fermi_level_in_mid_gap_eV": 0.02, "growth_for_these_energies": {"favours_the_defect": "most", "chemical_potentials_from_elements_at_0_K_eV": {"K": -5.51, "Ba": -10.37}, "in_equilibrium_with": ["F₂ gas at 1000 K and 1 bar", "solid KAsF₆ from the Materials Project"]}, "unpaired_electrons": {"+1": 0, "0": 1, "-1": 0}, "capture_of_a_carrier": {"charge_before": 0, "captures": "electron", "zero_phonon_line_eV": 4.83, "relaxation_energy_eV": 2.99, "mean_phonon_energy_meV": 44, "huang_rhys_factor": 68.4, "classical_barrier_to_nonradiative_capture_eV": 0.28, "emission_peak_if_radiative_eV": 1.84, "emission_width_at_300_K_eV": 1.03}}, "structure": {"cell": {"a": 4.75, "b": 7.469, "c": 7.633, "alpha": 106.83, "beta": 102.17, "gamma": 90.23}, "sites": [["Ba", "2i", 0.1691, 0.3368, 0.2783], ["As", "2i", 0.3543, 0.1872, 0.7902], ["F", "2i", 0.0882, 0.0642, 0.846], ["F", "2i", 0.1305, 0.1816, 0.5783], ["F", "2i", 0.212, 0.3956, 0.9007], ["F", "2i", 0.2851, 0.5809, 0.5994], ["F", "2i", 0.3776, 0.6884, 0.2565], ["F", "2i", 0.4258, 0.7995, 0.9905], ["F", "2i", 0.4899, 0.977, 0.6895]], "relaxed_in": "r²SCAN", "starting_structure": "a guess, made by putting other elements into another crystal's structure, and relaxing or resizing it with learned potentials"}, "ground_state": {"method": "r²SCAN", "program": "our DFT code", "energy_above_hull_meV_per_atom": 0, "magnetic_order": "none"}, "notes_on_the_results": {"notes": ["Aligned by the mean electrostatic potential, HSE06's valence-band top lies 0.99 eV below r²SCAN's, and its conduction-band bottom 0.62 eV above r²SCAN's, whose gap is 4.77 eV with the supercell's settings. Unless it is said below, a deep level stays put while those edges move, so its depth changes by that edge's shift.", "At a charge of −1, it has 11 F at 2.62 to 3.17 Å, where Ba had 11 F at 2.54 to 3.11 Å. At a charge of 0, with one unpaired electron and 97% of the atoms' spin on two F, it has 11 F at 2.62 to 3.13 Å, where Ba had 10 F at 2.54 to 3.09 Å, and lies 0.3 Å off the site. At a charge of +1, it has 8 F at 2.49 to 2.82 Å, where Ba had 10 F at 2.54 to 3.09 Å (of which 3 F are now 3.05 to 3.30 Å away), and lies 0.8 Å off the site, and 2 F atoms have moved 1.1 to 1.4 Å off their sites, and two F have formed a bond of 1.70 Å.", "At a charge of 0 the defect can capture an electron from the conduction-band bottom, which frees 4.83 eV. The atoms then move, by 6.4 amu^½ Å in mass-weighted distance, and give 2.99 eV to phonons, so the emission peaks at 1.84 eV. Of that relaxation, 0.52 eV is the correction for the cell's size, mostly for the ions' polarisation beyond it. The motion and its forces are only those within the cell. By the forces that set off that motion, the phonons' mean energy is 44 meV, and so the Huang–Rhys factor is 68. That makes the band 0.85 eV wide at half its height in the cold, and 1.03 eV at 300 K. The two states' parabolas cross 0.28 eV up, which is the classical barrier to capture without light. Any error in HSE06's gap passes into these energies. Stiff modes rule the phonons' mean energy, so the Huang–Rhys factor is a lower bound. The electron is taken from its band's edge, though by this method it first traps itself in this crystal, by 2.05 eV, which would lower the zero-phonon line by as much. In our tests in GaN, this method's emission peaks were 0.15 to 0.9 eV too low.", "F₂ is taken as no richer than at 1000 K and 1 bar, and all else is at 0 K. With the Fermi level less than 3.17 eV below the conduction-band bottom its energy is below zero, so it would form until it had pushed the Fermi level back.", "The level (+1/0) lies inside r²SCAN's own valence band, and would leave the gap if it moved with that edge to HSE06's. By this method, the last hole at a charge of +1 is bound hardly more deeply, if at all, than one that traps itself in the perfect crystal, which gains 1.82 eV with its self-interaction avoided. So it may belong or pass to the host, and that charge may not be stable. This K has no valence electron left to give once the defect's charge is −1, so at +1 the further holes are on the host's atoms. Only the nearest neighbours are listed, so longer bonds may be left out. HSE06 often makes so wide a gap too narrow, by a few tenths of an eV or, in the widest, by over 2 eV, so levels may lie further from one edge or both than is given, and one just inside the true gap may be missed. The edges' error also passes into the formation energies of charged states, and of those with a shallow or localised carrier."]}, "run_times": {"this_property": ["Our DFT code, r²SCAN single point (18 atoms, 45 k-points): 18 s on 4 vCPUs (AMD EPYC).", "Our DFT code, HSE06 single point with band energies (18 atoms, 24 k-points, bands at 3 k-points): 83 s on 16 vCPUs (AMD EPYC).", "Our DFT code, r²SCAN single point with band energies (18 atoms, 72 k-points, bands at 4 k-points): 8 s on 16 vCPUs (AMD EPYC).", "Our DFT code, r²SCAN DFPT Γ-point phonons, permittivity and Born charges with their ground state (18 atoms, 45 k-points, further k-points of its own for the field's response): 59 s on 16 vCPUs (AMD EPYC).", "pydefect, finite-size charge corrections, 10 runs: 2 to 3 s each on 4 vCPUs (AMD EPYC), summing to 25 s.", "Its runs, timed or not, include those on the perfect crystal, and any on an element, but not those behind its hull of competing phases."]}}